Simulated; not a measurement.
{"formula": "Cr2Ni9Ga", "space_group": "P4/mmm", "property": "plasma frequency and Fermi velocity", "method": {"name": "r²SCAN", "program": "The DFT code and BoltzTraP2 26.3.1", "known_error": "In our tests on 28 metals, its plasma frequencies missed the measured ones by 13% in the median and were mostly too high, most of all in the magnets Fe and FeSn, at 1.7 and 2.6 times the measured."}, "notes": ["BoltzTraP2 interpolated the bands from 980 irreducible k-points. The sums over the Fermi surface are at 300 K, without spin–orbit coupling. The plasma frequency is Drude's, unscreened. All electrons are taken to have one mean free path λ, which isn't calculated. Correlations that make electrons heavier are left out.", "These are the figures of the magnetic order that is given, and can change much with that order.", "The remaining notes are on the crystal's structure and ground state.", "r²SCAN puts the magnetic metals Cr, Fe and Co too low in energy beside many of their compounds, so one that has been made can seem unstable, most of all where that element is among its competing phases.", "r²SCAN can give a metal moments that are too large, or that the real one lacks, and can choose the wrong order."], "values": {"plasma_frequency_eV": 2.95, "rms_fermi_velocity_1e5_m_per_s": 1.93, "resistivity_times_mean_free_path_1e-16_ohm_m2": 13.7, "lowest_plasma_frequency_eV": 2.4, "highest_plasma_frequency_eV": 3.19, "resistivity_times_mean_free_path_along_best_axis_1e-16_ohm_m2": 11.4, "resistivity_times_mean_free_path_along_worst_axis_1e-16_ohm_m2": 22.6, "spin_polarisation_of_current_percent": 24}, "structure": {"cell": {"a": 3.524, "c": 10.62}, "sites": [["Cr", "2g", 0, 0, 0.3329], ["Ni", "1c", 0.5, 0.5, 0], ["Ni", "2e", 0, 0.5, 0.5], ["Ni", "2h", 0.5, 0.5, 0.3324], ["Ni", "4i", 0, 0.5, 0.1674], ["Ga", "1a", 0, 0, 0]], "relaxed_in": "r²SCAN", "starting_structure": "a calculated one from the Alexandria database"}, "ground_state": {"method": "r²SCAN", "program": "dft", "energy_above_hull_meV_per_atom": 15, "magnetic_order": "ferrimagnetic"}, "notes_on_the_results": {"notes": ["The plasma frequency is 3.19 eV in the ab plane and 2.40 along c, with a root mean square of 2.95.", "The resistivity times λ is 11.4 × 10⁻¹⁶ Ω m² in the ab plane and 22.6 along c, with a harmonic mean of 13.7.", "The mean plasma frequency is 2.32 eV for the majority spin and 1.82 eV for the minority spin, which add in squares. In these sums the two spins have 0.92 and 0.06 states per eV and atom, with root-mean-square velocities of 1.56 and 4.97 × 10⁵ m/s. With one relaxation time, the current's spin polarisation is 24%, in favour of the majority spin."]}, "run_times": {"this_property": ["r²SCAN single point with band energies, 10 runs (12 atoms, 800 k-points, spin-polarised): from 22 s (bands at 186 k-points) to 50 s (bands at 320 k-points) on 16 vCPUs (AMD EPYC), summing to 5.8 min.", "BoltzTraP2, band interpolation and Boltzmann transport, 4 runs (12 atoms, 26 bands): from 10 s (164 irreducible k-points) to 22 s (980 irreducible k-points) on 4 vCPUs (AMD EPYC), summing to 56 s.", "Together these used 97 vCPU-minutes."]}}